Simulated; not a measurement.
{"formula": "C13H10BrNO", "space_group": "P2_1", "property": "refractive index and optical absorption", "method": {"name": "r²SCAN+rVV10 by independent particles, moved to HSE06's gap, without excitons, local fields, phonons or spin–orbit coupling", "program": "dft", "known_error": "In our tests on three crystals of molecules or rare-gas atoms the refractive index was 6 to 9% too high, partly because their relaxed cells are denser than the measured ones."}, "notes": ["Local fields, which are strong in a molecule or a molecular ion, would lower the index most along its bonds, and can halve the birefringence, though they hardly changed a carbonate's.", "The onsets rest on HSE06's gap, which is too narrow in such crystals, and leave out excitons, which lower a real edge and so take back much of that error, or reverse it. In our two tests, that gap lay 0.3 and 0.4 eV above the measured edge of absorption.", "Coordinates of k are in the reciprocal axes of the conventional cell.", "The remaining notes are on the crystal's structure and ground state.", "In a crystal of molecules, the gap in r²SCAN+rVV10 was typically 35 to 45% narrower than by G₀W₀ in our tests."], "structure": {"cell": {"a": 3.829, "b": 10.492, "c": 13.041, "beta": 96.42}, "sites": [["C", "2a", 0.0241, 0, 0.1982], ["C", "2a", 0.0331, 0.5921, 0.7279], ["C", "2a", 0.1002, 0.0732, 0.374], ["C", "2a", 0.1311, 0.4388, 0.9743], ["C", "2a", 0.2207, 0.8912, 0.229], ["C", "2a", 0.2926, 0.9656, 0.4059], ["C", "2a", 0.2974, 0.462, 0.0767], ["C", "2a", 0.2888, 0.3675, 0.1525], ["C", "2a", 0.35, 0.8748, 0.3316], ["C", "2a", 0.3641, 0.0964, 0.7968], ["C", "2a", 0.3797, 0.0016, 0.7236], ["C", "2a", 0.4435, 0.3871, 0.252], ["C", "2a", 0.4715, 0.5786, 0.1033], ["H", "2a", 0.0115, 0.345, 0.9607], ["H", "2a", 0.1883, 0.6755, 0.7513], ["H", "2a", 0.1549, 0.2786, 0.1308], ["H", "2a", 0.2776, 0.82, 0.1731], ["H", "2a", 0.2213, 0.1842, 0.7783], ["H", "2a", 0.2477, 0.0167, 0.6466], ["H", "2a", 0.4003, 0.9529, 0.4856], ["H", "2a", 0.4293, 0.315, 0.3108], ["H", "2a", 0.3535, 0.638, 0.9671], ["H", "2a", 0.5021, 0.7905, 0.3549], ["O", "2a", 0.4825, 0.672, 0.0336], ["N", "2a", 0.1295, 0.5242, 0.9025], ["Br", "2a", 0.0037, 0.198, 0.4732]], "relaxed_in": "r²SCAN+rVV10", "starting_structure": "a measured one from the Crystallography Open Database"}, "values": {"refractive_index_at_long_wavelengths": 1.95, "electronic_permittivity": 3.79, "refractive_index_at_589_nm": 2.07, "refractive_index_at_589_nm_by_polarisation": {"at 14° from a": 1.69, "along b": 1.96, "at 20° from c": 2.49}, "birefringence_at_long_wavelengths": 0.615, "birefringence_at_589_nm": 0.799, "abbe_number": 8.2, "onset_of_direct_absorption_at_1_per_μm_eV": 3.23, "onset_above_band_gap_eV": 0.16, "onset_of_direct_absorption_at_10_per_μm_eV": 3.23, "direct_absorption_at_589_nm_per_μm": 0, "efficiency_of_an_ideal_solar_cell_0.5_μm_thick_by_direct_absorption_percent": 2.5}, "ground_state": {"method": "r²SCAN+rVV10", "program": "dft", "energy_above_hull_meV_per_atom": 253, "magnetic_order": "none"}, "notes_on_the_results": {"notes": ["Every transition is moved up by 0.69 eV, which makes the least direct gap 3.23 eV, as in HSE06. The band gap in HSE06 is 3.06 eV, and without phonons nothing is absorbed between the two.", "The transition across r²SCAN+rVV10's least direct gap, at the zone-boundary point k = (0, 0, 0.5), is allowed: its Kane energy 2|p|²/m is 1.07 eV, as a mean over polarisations. Several states lie at each end, and the Kane energy is summed over those at one end.", "Some polarisation reaches 1 per μm at 3.23 eV, and at 3.93 eV all of them do, a spread of 0.70 eV. The first polarisation lies at 47° from a and the last at 20° from a, 67° apart.", "Up to 10 eV, the mean ε₂, smoothed by 0.1 eV, has 8 peaks, of which the lowest in energy and the most prominent are 5.3 at 3.7 eV, 3.4 at 4.3 eV, 3.5 at 5.7 eV and 2.8 at 6.3 eV.", "Sunlight (AM1.5G) offers 1.5 mA/cm² above the band gap of 3.06 eV, of which a film 500 nm thick on a mirror, with no reflection at its front, absorbs 1.0 by direct transitions. With only the radiative loss of a perfect absorber with that gap, a film's efficiency would be 2.5%."]}, "run_times": {"this_property": ["HSE06 single point with band energies (52 atoms, 24 k-points, bands at 4 k-points): 37 s on 32 vCPUs (Intel Xeon).", "r²SCAN+rVV10 single point with independent-particle optics (52 atoms, 45 k-points, 206 bands, k·p interpolation between the k-points): 87 s on 16 vCPUs (Intel Xeon).", "r²SCAN+rVV10 single point with independent-particle optics (52 atoms, 45 k-points, 1 k-point for the optics, 73 empty bands): 46 s on 16 vCPUs (Intel Xeon).", "Together these used 55 vCPU-minutes."]}}